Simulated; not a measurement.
{"step": "W(C2H5)F5* → WF5* + C2H5*", "face": "W(110)", "about": "Part of a network of reactions for the thermal atomic layer deposition of W on itself. The slab was cut from the crystal at rev-vdW-DF2's lattice (a = 3.172 Å), and is 6.7 Å thick, with its lowest 50% of atoms held. In rev-vdW-DF2's tests of this slab with Cl, CO and an adatom, a finer k-mesh than the energies' moved an energy of adsorption by up to 0.04 eV (2.1%), a wider cell (where the site was the same) by 0.010 eV (0.5%), and more held layers by 0.02 eV (0.8%), where the percentages are of those energies' mean size.", "method": "Plane-wave PAW DFT in our DFT code. rev-vdW-DF2 made the structures and vibrations, from starts that learned potentials proposed, and r²SCAN+rVV10, optB88-vdW and RPBE are single points on those structures. optB88-vdW is close kin to rev-vdW-DF2, so their agreement shows little, and RPBE has no dispersion, so it binds large fragments too weakly. A star marks what is adsorbed. Each fragment is alone in its cell on a clean face, where a film that grows is crowded and rough. Energies are electronic, with no zero-point energy unless they say so. The slab is W64, with its lowest 32 atoms held, in a cell of 1.14 nm² by 25 Å, with a dipole correction. Its k-mesh is 3×3 for structures and 3×3 for energies, which are extrapolated from a Gaussian smearing of 0.2 eV. Each energy had a search for lower electronic states. rev-vdW-DF2's also tested for a magnet, and the other methods have spin only where it found one. Wavenumbers are with the slab held still, so by the reduced mass the stretch of a bond to one of its atoms is too low, by up to about half where that atom is much the lighter. Reactants and products are each at their lowest found, and apart, from runs that aren't among those timed here. Atoms count as bonded within 1.22 times the sum of their covalent radii plus 0.1 Å, and hollows of different stacking aren't told apart.", "search": "The learned potential PET-MAD began 18 scans and 40 guesses with the bonds half made, and refined the lowest, which it also tried at 24 other places. Another learned potential climbed from 32 copies of the lowest tops. DFT tried 3 of the lowest paths, and a lower one may exist. Moves between sites and conformers are taken to be faster than the step. One calculator jumped between all these structures, which is the likely cause of any warning on its trajectory's energy.", "known_errors": ["Against 15 barriers of small molecules on Ru, Rh, Ir and NiAl, derived from measurements (three are those of functionals that match molecular beams, one of them RPBE), the mean absolute error was 0.41 eV (46% of the mean size) in rev-vdW-DF2, 0.50 (55%) in r²SCAN+rVV10, 0.35 (39%) in optB88-vdW and 0.16 (18%) in RPBE. On average rev-vdW-DF2 put the 7 from the gas 0.56 eV (77%) too low, the 5 splittings on the surface 0.29 eV (31%) too low and the 3 recombinations 0.28 eV (22%) too high. In rev-vdW-DF2, 29 differences between them of over 0.2 eV (0.87 on average) were 58% off, and 86% had the right sign. So rev-vdW-DF2 missed our pass mark (0.2 eV and 25%, with differences under 50% off and 85% right in sign). RPBE met it. Trends between faces are barely tested. No measured case had a halogen, a precursor or a large ligand, or was on Mo or a silicide.", "In all 26 whole reactions that were checked against tabulated enthalpies (of metal halides, carbonyls and RuO₄), all four methods put the way from the gaseous precursor to the film too far uphill, by a mean 1.6 to 1.9 eV a molecule (47% to 57% of the mean size). Their spread doesn't show this error, and how it's shared among the steps is unknown.", "A random 162 steps were searched again on PET-MAD alone, about three times as hard and from another seed. In rev-vdW-DF2 its top was over 0.1 eV lower (about 14% of a typical barrier) in 24, and that much higher in 11. Only 10 of the lower ones were converged saddles that lead to the products, and those were at most 0.5 eV lower.", "As a test of the program alone, VASP made r²SCAN+rVV10 single points on the same structures for 1099 steps of smaller fragments without spin. Its barriers differed from our DFT code's by a mean 0.004 eV (0.6% of their mean size), and by at most 0.03."], "outcome": "On the lowest proposed path DFT couldn't converge this step's saddle, so the barrier is only an estimate, which may be too high or too low. The top is no stationary point: DFT relaxed it with its reacting coordinates held where PET-MAD's path was highest, and with springs on any other bond within the adsorbate that was about to part. ", "in_rev-vdW-DF2": {"apart": {"WF5*": "W to 4 W; F to 1 W (×4)", "C2H5*": "C to 3 W; H to 1 W (×3); C to 1 W"}, "at_the_top": {"bonds_to_the_slab_Å": {"W1–W(s)": [2.51, 2.85, 2.95, 3.07], "C2–W(s)": [2.33, 2.59], "H3–W(s)": [1.94], "F10–W(s)": [2.18, 2.36], "F11–W(s)": [2.2], "F12–W(s)": [2.2], "F13–W(s)": [2.19]}, "own_bonds_Å": {"C2–H3": 1.2, "C2–C5": 1.54, "W1–F9": 1.93, "W1–F10": 2.42, "W1–F11": 2.01, "W1–F12": 2.03, "W1–F13": 2.0}, "bader_charge_e": -1.88, "bader_charges_e": {"W1": 1.81, "C2": -0.47, "C5": 0.03, "F9": -0.64, "F10": -0.71, "F11": -0.67, "F12": -0.68, "F13": -0.66}, "work_function_eV": {"clean": 5.02, "with_it": 5.25}, "d_band_centre_of_the_bonded_atoms_when_clean_eV": 0.0, "largest_move_of_a_slab_atom_Å": 0.15, "wavenumbers_cm-1": "72i 28 60 86 101 136 157 163 169 180 218 259 267 277 282 291 305 323 327 379 444 463 479 568 711 876 943 971 1050 1180 1343 1398 1418 1508 1898 2869 2959 2985 3031"}}, "notes": ["W(C2H5)F5* has no energy, as it relaxed to W(C2H5)F4* + F*."], "run_times": ["a search for a fragment's poses with the learned potential PET-MAD (77 atoms): 939 s on 16 vCPUs (Intel Xeon).", "a search for a step's saddles with the learned potential PET-MAD (77 atoms): 2,800 s on 16 vCPUs (Intel Xeon).", "rev-vdW-DF2 search for a saddle and its ends in our DFT code, with the learned potential PET-MAD choosing the steps (77 atoms): 11,502 s on 16 vCPUs (Intel Xeon).", "rev-vdW-DF2 relaxation of a slab in our DFT code (64 atoms): 78 s on 16 vCPUs (Intel Xeon).", "rev-vdW-DF2 single point on a slab in our DFT code, with a search for lower electronic states, 3 runs (64 to 77 atoms): 122 to 322 s each on 16 vCPUs (AMD EPYC, Intel Xeon).", "r²SCAN+rVV10 single point on a slab in our DFT code, with a search for lower electronic states, 2 runs (64 to 77 atoms): 151 to 275 s each on 16 vCPUs (AMD EPYC).", "optB88-vdW single point on a slab in our DFT code, with a search for lower electronic states, 2 runs (64 to 77 atoms): 45 to 125 s each on 16 vCPUs (AMD EPYC, Intel Xeon).", "RPBE single point on a slab in our DFT code, with a search for lower electronic states, 2 runs (64 to 77 atoms): 29 to 63 s each on 16 vCPUs (AMD EPYC).", "searches for saddles and their ends with a learned potential, and not DFT (77 atoms): 38 s on one shared H100.", "rev-vdW-DF2 force constants of an adsorbate by finite differences in our DFT code, 3 runs (77 atoms): 1,317 to 2,070 s each on 16 vCPUs (AMD EPYC, Intel Xeon)."]}